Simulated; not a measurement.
{"formula": "Ac3Al2MoO9", "space_group": "P-3m1", "property": "electric field gradients and quadrupole couplings", "method": {"name": "r²SCAN+U (U = 2.7 eV on Mo)", "program": "dft", "known_error": "In our tests on 74 crystals, none a known magnet or with a U, 83 quadrupole couplings lay typically 10% from the measured ones, but small ones can be far off, and in four salts with nearly degenerate d orbitals Fe's Mössbauer splittings were mostly 1.6 to 3 times too large."}, "notes": ["The gradients are for atoms at rest. Vzz is the tensor's principal value of largest size. A coupling is the size of eQVzz/h, for the isotope's tabulated quadrupole moment Q (Stone, IAEA, INDC(NDS)-0833, 2021). A site's number counts its element's sites in the structure's order.", "We haven't compared a gradient at Ac1 and Ac2 with measurement, so the known error doesn't cover it.", "The gradients are those of the magnetic state, whose order, uneven filling of the orbitals or slight distortion can give a site a gradient or an asymmetry that the structure's symmetry forbids. Where it makes a site's atoms differ, the largest is given. An NQR line leaves out the hyperfine field of that order, which would split it.", "The values leave out spin–orbit coupling.", "The remaining notes are on the crystal's structure and ground state.", "The gap in r²SCAN+U may be too narrow, but a U on Mo or W can also open a gap in a crystal that is really a metal.", "r²SCAN+U can choose the wrong magnetic order, or give one to a crystal that really has none."], "caution": "The crystal's structure or ground state is in some doubt; see the notes after the results.", "structure": {"cell": {"a": 5.563, "c": 6.866}, "sites": [["Al", "2d", "1/3", "2/3", 0.16], ["Ac", "1a", 0, 0, 0], ["Ac", "2d", "1/3", "2/3", 0.6725], ["Mo", "1b", 0, 0, 0.5], ["O", "3e", 0.5, 0, 0], ["O", "6i", 0.1741, 0.8259, 0.3198]], "relaxed_in": "r²SCAN+U (U = 2.7 eV on Mo)", "starting_structure": "a calculated one from the Alexandria database"}, "values": {"sites": {"Al": {"Vzz_1e21_V_per_m2": 0.093, "asymmetry": 0.02, "Vzz_axis": "along c", "isotope": "27Al", "quadrupole_coupling_size_MHz": 0.331, "highest_NQR_line_MHz": 0.099}, "Ac1": {"Vzz_1e21_V_per_m2": 3.14, "asymmetry": 0.01}, "Ac2": {"Vzz_1e21_V_per_m2": 1.74, "asymmetry": 0.0}, "Mo": {"Vzz_1e21_V_per_m2": -1.28, "asymmetry": 0.05, "isotope": "95Mo", "quadrupole_coupling_size_MHz": 0.682, "highest_NQR_line_MHz": 0.205}, "O1": {"Vzz_1e21_V_per_m2": 3.18, "asymmetry": 0.09, "isotope": "17O", "quadrupole_coupling_size_MHz": 1.97, "highest_NQR_line_MHz": 0.59}, "O2": {"Vzz_1e21_V_per_m2": 3.18, "asymmetry": 0.09, "isotope": "17O", "quadrupole_coupling_size_MHz": 1.97, "highest_NQR_line_MHz": 0.59}}}, "ground_state": {"method": "r²SCAN+U", "program": "dft", "energy_above_hull_meV_per_atom": 26, "magnetic_order": "antiferromagnetic"}, "notes_on_the_results": {"notes": ["By Löwdin's projections, Al's p orbital along the axis of Vzz holds 0.45 electrons, and the two across it 0.45 each on average. These counts move charge from anions to cations, so they compare only between sites with like neighbours, and to about 0.03 electron. In our tests an imbalance of under 0.2 electron followed the gradient poorly.", "The remaining notes are on the crystal's structure and ground state.", "A non-collinear magnetic order, of which none was calculated, is likely to be lower."]}, "run_times": {"this_property": ["r²SCAN+U single point with electric field gradients (30 atoms, 144 k-points, spin-polarised): 1.7 min on 16 vCPUs (Intel Xeon).", "r²SCAN+U single point (30 atoms, 144 k-points, spin-polarised): 2.0 min on 16 vCPUs (Intel Xeon).", "Together these used 58 vCPU-minutes."]}}